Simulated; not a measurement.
{"formula": "Ni5Te2O12", "space_group": "C2", "property": "Bader charges", "method": {"name": "r²SCAN+U (U = 2.4 eV on Ni), with Bader's analysis of the density", "program": "our DFT code", "known_error": "In our tests on over 100 crystals, our DFT code's and VASP's mean charges of an element differed by 0.01 e in the median, and by about 0.3 e at most, in perchlorates, where our DFT code's match a calculation with all the electrons."}, "notes": ["Sites are numbered by element in the order of the structure's list, and are given only where an element's atoms differ by 0.05 e or more.", "A Bader charge is not an oxidation state: in a salt it's usually smaller, and in an alloy it also counts how the atoms share the space.", "Our own script averages the atoms' charges, and gives any maximum of the density on a bond between two like atoms of a non-metal or metalloid to those atoms.", "The values leave out spin–orbit coupling.", "The remaining notes are on the crystal's structure and ground state.", "In our tests on oxides of divalent Mn or Ni, the gap in r²SCAN with a U was mostly too narrow, by up to 1.8 eV.", "r²SCAN+U can choose the wrong magnetic order, or give one to a crystal that really has none."], "structure": {"cell": {"a": 5.032, "b": 8.91, "c": 9.823, "beta": 103.4}, "sites": [["Ni", "2a", 0, 0, 0], ["Ni", "2a", 0, 0.3408, 0], ["Ni", "2b", 0, 0.8658, 0.5], ["Ni", "4c", 0.2362, 0.669, 0.7435], ["Te", "2a", 0, 0.6707, 0], ["Te", "2b", 0, 0.1948, 0.5], ["O", "4c", 0.0889, 0.0331, 0.3903], ["O", "4c", 0.1115, 0.5202, 0.8839], ["O", "4c", 0.1139, 0.8219, 0.8863], ["O", "4c", 0.1232, 0.1702, 0.8893], ["O", "4c", 0.1248, 0.7236, 0.3916], ["O", "4c", 0.1476, 0.3345, 0.383]], "relaxed_in": "r²SCAN+U (U = 2.4 eV on Ni)", "starting_structure": "a calculated one from the Alexandria database"}, "values": {"mean_charges_e": {"Ni": 1.39, "Te": 3.36, "O": -1.14}, "charges_of_unlike_sites_e": {"Ni1": 1.3, "Ni2": 1.3, "Ni3": 1.54, "Ni4": 1.4, "O1": -1.09, "O2": -1.22, "O3": -1.21, "O4": -1.24, "O5": -1.05, "O6": -1.02}, "mean_basin_volumes_Å3": {"Ni": 8.6, "Te": 8.6, "O": 12.9}}, "ground_state": {"method": "r²SCAN+U", "program": "our DFT code", "energy_above_hull_meV_per_atom": 112, "magnetic_order": "antiferromagnetic"}, "run_times": {"this_property": ["Our DFT code, r²SCAN+U single point with Bader charges (38 atoms, 120 k-points, spin-polarised): 4.6 min on 16 vCPUs (AMD EPYC)."]}}